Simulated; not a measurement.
{"formula": "MnPd6Sb2", "space_group": "C2/m", "property": "orbital make-up of the electronic states", "method": {"name": "r²SCAN, with Löwdin's projections of the states", "program": "our DFT code", "known_error": "In our tests on 61 crystals, our DFT code and VASP agreed within 0.05 eV on a centre and 1 point on a share nine times in ten, but another choice of orbitals often changes a share by 10 to 60% of itself, and typically moves a centre by 0.1 eV, or by 0.3 for an early metal's d and 0.7 for a metal's p."}, "notes": ["Our DFT code projects the states on free atoms' orbitals, made orthogonal by Löwdin's method, and our own script averages over energy, so counts and shares are approximate.", "A shell's centre is the mean energy of the middle 80% of its filled states, over all its element's atoms, and its marks are the means around their 10% and 90% points. Its count includes its share of the bonds, so a formally empty shell has one too.", "Energies are from the Fermi level, and states are counted down to −12 eV, or −17 for Sb 5s and Sb 5p. A shell may have gaps between its marks, so its centre is a mean and needn't be a level. Weight in a distant band can pull a mark far out, and the centre too.", "Densities of states are of both spins, and are converged to about 5%, except beside narrow peaks and in dips. Those at the Fermi level are averaged over about 0.1 eV, so beside a steep edge they take in its tail.", "The rest of the states lies in shells that aren't named, such as most elements' outer s, or in no orbital, as between the atoms. Most metals' empty p shells aren't projected on, so their neighbours' counts and shares take in part of that weight.", "These states are calculated without spin–orbit coupling, which would split Sb 5p.", "The remaining notes are on the crystal's structure and ground state.", "r²SCAN can give a metal moments that are too large, or that the real one lacks, and can choose the wrong order."], "structure": {"cell": {"a": 8.728, "b": 4.213, "c": 8.283, "beta": 105.48}, "sites": [["Mn", "2a", 0, 0, 0], ["Pd", "4i", -0.0029, 0, 0.6802], ["Pd", "4i", 0.3367, 0, 0.4351], ["Pd", "4i", 0.3499, 0, 0.0876], ["Sb", "4i", 0.3155, 0, 0.7522]], "relaxed_in": "r²SCAN", "starting_structure": "a calculated one from the Alexandria database"}, "values": {"filled_shells": {"Mn 3d": {"electrons_per_atom": 5.5, "centre_eV": -3.44, "lower_mark_eV": -5.1, "upper_mark_eV": -1.6}, "Pd 4d": {"electrons_per_atom": 9.4, "centre_eV": -3.13, "lower_mark_eV": -5.1, "upper_mark_eV": -1.4}, "Sb 5s": {"electrons_per_atom": 1.6, "centre_eV": -10.42, "lower_mark_eV": -11.5, "upper_mark_eV": -3.1}, "Sb 5p": {"electrons_per_atom": 3.4, "centre_eV": -4.59, "lower_mark_eV": -6.5, "upper_mark_eV": -0.9}}, "states_at_the_fermi_level_per_eV_per_atom": 0.4, "mean_states_per_eV_per_atom_in_ranges_from_the_fermi_level": {"−1.5 to 0 eV": 0.65, "−0.3 to 0 eV": 0.39, "0 to 0.3 eV": 0.41, "0 to 1.5 eV": 0.37}, "shares_at_the_fermi_level_percent": {"Pd 4d": 48, "Sb 5p": 24, "Sb 5s": 6, "Mn 3d": 5, "the rest": 17}, "states_at_the_fermi_level_per_eV_per_atom_of_its_element": {"Mn 3d": 0.19, "Pd 4d": 0.29, "Sb 5s": 0.11, "Sb 5p": 0.44}}, "ground_state": {"method": "r²SCAN", "program": "our DFT code", "energy_above_hull_meV_per_atom": 46, "magnetic_order": "antiferromagnetic"}, "notes_on_the_results": {"notes": ["Within 1.5 eV of the Fermi level the density of states, per eV and atom and averaged over about 0.1 eV, is highest (1.05) at −1.40 eV. Within 1.5 eV of the Fermi level it is lowest (0.29) at +0.95 eV."]}, "run_times": {"this_property": ["Our DFT code, r²SCAN single point with density of states (18 atoms, 10×10×10 k-mesh, 17×17×17 k-mesh for the density of states, spin-polarised): 8.0 min on 16 vCPUs (AMD EPYC)."]}}